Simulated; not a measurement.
{"formula": "Sr2Pd4AgSb3", "space_group": "P-4m2", "property": "Bader charges", "method": {"name": "r²SCAN, with Bader's analysis of the density", "program": "our DFT code", "known_error": "In our tests on over 100 crystals, our DFT code's and VASP's mean charges of an element differed by 0.01 e in the median, and by about 0.3 e at most, in perchlorates, where our DFT code's match a calculation with all the electrons."}, "notes": ["Sites are numbered by element in the order of the structure's list, and are given only where an element's atoms differ by 0.05 e or more.", "A Bader charge is not an oxidation state: in a salt it's usually smaller, and in an alloy it also counts how the atoms share the space.", "Our own script averages the atoms' charges, and gives any maximum of the density on a bond between two like atoms of a non-metal or metalloid to those atoms.", "Electrons between the atoms, as in an electride, count as an atom's unless the density has a maximum there.", "The values leave out spin–orbit coupling."], "values": {"mean_charges_e": {"Sr": 1.45, "Pd": -0.63, "Ag": -0.1, "Sb": -0.09}, "charges_of_unlike_sites_e": {"Pd1": -0.56, "Pd2": -0.57, "Pd3": -0.69, "Sb1": -0.15, "Sb2": -0.07}, "mean_basin_volumes_Å3": {"Sr": 19.4, "Pd": 22.5, "Ag": 20.8, "Sb": 26.2}}, "structure": {"cell": {"a": 4.633, "c": 10.624}, "sites": [["Sr", "2g", 0, 0.5, 0.25], ["Pd", "1a", 0, 0, 0], ["Pd", "1b", 0.5, 0.5, 0], ["Pd", "2g", 0, 0.5, 0.6278], ["Ag", "1c", 0.5, 0.5, 0.5], ["Sb", "1d", 0, 0, 0.5], ["Sb", "2g", 0, 0.5, 0.8723]], "relaxed_in": "r²SCAN", "starting_structure": "a calculated one from the Alexandria database"}, "ground_state": {"method": "r²SCAN", "program": "our DFT code", "energy_above_hull_meV_per_atom": 0, "magnetic_order": "none"}, "run_times": {"this_property": ["Our DFT code, r²SCAN single point with Bader charges (10 atoms, 384 k-points): 48 s on 4 vCPUs (AMD EPYC)."]}}